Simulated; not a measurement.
{"formula": "Na3Bi2CrSe6", "space_group": "C2/m", "property": "magnetic ordering temperature, exchange couplings and magnons", "method": {"name": "r²SCAN+rVV10 fit to collinear orders' energies, with a classical Monte Carlo", "program": "The DFT code and UppASD 6.0.2", "known_error": "On insulators in our tests, it came within a quarter of the measured ordering temperature for 8 of 17, and was mostly too high."}, "notes": ["The couplings are from the energies of collinear orders, with the relaxed crystal held. 10 runs were made, in cells of up to 24 atoms. The k-meshes have 18 to 24 points.", "They are fitted to E = −Σ J e·e over pairs of unit vectors, so a positive J favours parallel spins. There are 5 couplings, out to 9.3 Å, which take in those of longer bonds. They have as many terms as there are energies, so nothing tests the fit.", "The Curie–Weiss temperature is much rougher than an ordering temperature, and can have the wrong sign where couplings compete.", "A coupling's neighbours are the number of such pairs that an atom of its first site has, on average.", "With the same couplings, quantum spins S would have mean-field and Curie–Weiss temperatures (S + 1)/S times as large as these classical ones.", "For Cr, Mn, Fe and Ni, r²SCAN's couplings are about 1.2 to 2.2 times too strong (judging by Alaei et al., arXiv:2504.15764). Classical spins order too low, which partly hides that in the temperature.", "The values leave out spin–orbit coupling.", "The remaining notes are on the crystal's structure and ground state.", "Without a U, the gap in r²SCAN+rVV10 of a compound with moments on an open d shell can be several times too narrow.", "r²SCAN+rVV10 can choose the wrong magnetic order, or give one to a crystal that really has none."], "structure": {"cell": {"a": 7.022, "b": 12.175, "c": 7.274, "beta": 109.05}, "sites": [["Na", "2a", 0, 0, 0], ["Na", "4g", 0, 0.3234, 0], ["Bi", "4h", 0, 0.165, 0.5], ["Cr", "2d", 0, 0.5, 0.5], ["Se", "4i", 0.2786, 0, 0.7268], ["Se", "8j", 0.2257, 0.3503, 0.7272]], "relaxed_in": "r²SCAN+rVV10", "starting_structure": "a calculated one from the Alexandria database"}, "values": {"curie_temperature_K": 6.8, "mean_field_temperature_K": 9.5, "curie_weiss_temperature_K": 9.5, "model_keeps_the_order": true, "magnon_bandwidth_meV": 2.9, "spin_wave_stiffness_meV_Å2": 11, "exchange_stiffness_pJ_per_m": 0.05, "mean_spins_with_what_they_induce_μB": {"Cr": 3.0}, "chief_couplings": [{"pair": "Cr–Cr", "distance_Å": 7.03, "neighbours": 4, "J_meV": 0.34}, {"pair": "Cr–Cr", "distance_Å": 7.03, "neighbours": 2, "J_meV": 0.21}, {"pair": "Cr–Cr", "distance_Å": 7.27, "neighbours": 2, "J_meV": 0.39}, {"pair": "Cr–Cr", "distance_Å": 8.3, "neighbours": 2, "J_meV": -0.17}, {"pair": "Cr–Cr", "distance_Å": 9.25, "neighbours": 4, "J_meV": 0.06}]}, "ground_state": {"method": "r²SCAN+rVV10", "program": "dft", "energy_above_hull_meV_per_atom": 37, "magnetic_order": "ferromagnetic"}, "notes_on_the_results": {"notes": ["All of one atom's couplings add up to: Cr +2.46 meV.", "In the model this order is stable against every small turn, so no spiral, canting or other order lies lower.", "The magnons are from linear spin-wave theory without anisotropy. Their stiffness is the geometric mean of three principal values that run from 3.8 to 20 meV Å²."]}, "run_times": {"this_property": ["r²SCAN+rVV10 single point, 10 runs (24 atoms, spin-polarised): from 11 s to 23 s (both of those: 18 k-points) on 16 vCPUs (Intel Xeon), summing to 2.9 min.", "UppASD, classical Heisenberg Monte Carlo temperature scan with the model's ground state and spin waves (1 spin and 7 couplings per cell, supercells of some thousands of spins): 23 s on 16 vCPUs (AMD EPYC).", "Together these used 53 vCPU-minutes."]}}